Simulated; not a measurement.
{"formula": "YAcO2Se", "space_group": "P4mm", "property": "relaxed structure and formation energy", "method": {"name": "r²SCAN", "program": "dft", "known_error": "On oxides and halides in our tests, it missed measured formation enthalpies by 0.07 eV per atom and volumes by 1% on average."}, "notes": ["A learned potential took the relaxation's first steps, and DFT finished it. No distortion of lower symmetry was looked for, except any that an order of spins or orbitals brings, so the crystal may be unstable against one.", "The values with spin–orbit coupling rest on a further run, with no atom moved. All the others leave it out.", "The hull is built from a list of measured and predicted phases of these elements, in the same method. Most of those were relaxed by a learned potential and then loosely by DFT, which in a few left the potential's cell as it was.", "In our tests the cohesive energies of 22 transition metals missed by 0.4 eV per atom on average, and a compound carries its elements' errors in proportion.", "Our list of phases has no other structure of this formula, so none was compared.", "Actinium has no stable isotope, so this crystal is radioactive.", "The gap in r²SCAN is typically 20 to 30% too narrow, by our tests.", "With spin–orbit coupling a gap in r²SCAN is usually too narrow, so it needn't be nearer the real one than the gap without."], "values": {"formation_energy_eV_per_atom": -3.375, "energy_above_hull_meV_per_atom": 18, "cohesive_energy_eV_per_atom": 6.55, "band_gap_eV": 3.44, "gap_is_direct": false, "least_direct_gap_eV": 3.7, "density_g_per_cm3": 6.26, "volume_Å3_per_atom": 22.66, "magnetic_order": "none", "formation_energy_with_spin_orbit_eV_per_atom": -3.372, "band_gap_with_spin_orbit_eV": 3.25, "least_direct_gap_with_spin_orbit_eV": 3.5, "dimensions_of_bonding": 3, "is_polar": true, "nearest_neighbours_Å": {"Y–O": 2.23, "Ac–O": 2.54, "Y–Se": 2.8}, "neighbours": {"Y": "4 O at 2.23 Å and 1 Se at 2.80 Å [YO₄Se square pyramid; 1 more Se at 3.65 Å]", "Ac": "4 O at 2.54 Å and 4 Se at 3.30 Å", "O": "2 Y at 2.23 Å (140° apart) and 2 Ac at 2.54 Å", "Se": "1 Y at 2.80 Å and 4 Ac at 3.30 Å"}, "shortest_distances_of_other_pairs_Å": {"Y–Ac": 3.69}, "lowest_mixture_of_other_formulas": [{"formula": "Ac2O2Se", "space_group": "I4/mmm", "share_of_atoms": 0.5, "formation_energy_eV_per_atom": -3.364, "structure_is_from": "our own calculations"}, {"formula": "Y2O2Se", "space_group": "P-3m1", "share_of_atoms": 0.5, "formation_energy_eV_per_atom": -3.421, "structure_is_from": "the Materials Project"}], "energy_above_that_mixture_meV_per_atom": 18}, "structure": {"cell": {"a": 4.192, "c": 6.45}, "sites": [["Y", "1a", 0, 0, 0], ["Ac", "1b", 0.5, 0.5, 0.3406], ["O", "2c", 0.5, 0, 0.1194], ["Se", "1a", 0, 0, 0.5661]], "relaxed_in": "r²SCAN", "before_relaxation": {"source": "a calculated one from the Alexandria database", "space_group": "P4mm", "cell": {"a": 4.208, "c": 6.492}, "sites": [["Y", "1a", 0, 0, 0], ["Ac", "1b", 0.5, 0.5, 0.3412], ["O", "2c", 0.5, 0, 0.1219], ["Se", "1a", 0, 0, 0.5674]]}}, "notes_on_the_results": {"notes": ["Through its 4 O and 1 Se, Y shares edges with 4 Ac, and corners with 4 Y (Y–O–Y 140°) and 4 Ac. Through its 4 O and 4 Se, Ac shares faces with 4 Ac, edges with 4 Y, and corners with 4 Y and 4 Ac.", "The formation energy is relative to hcp Y (ferromagnetic in r²SCAN, unlike the real metal; the moments lower that metal by about 40 meV per Y atom), fcc Ac, O₂ molecules and trigonal Se.", "No moments survive from a start with parallel spins.", "The band gap is indirect, from Z to R. The least direct gap lies at Γ."]}, "run_times": {"relaxation_and_ground_state": ["The learned potential PET-MAD, first guess at the structure, which DFT may not use (5 atoms): 9 s on 4 vCPUs (Intel Xeon).", "r²SCAN single point, 3 runs (5 atoms): from 5 s (75 k-points) to 14 s (96 k-points, spin-polarised) on 4 vCPUs (AMD EPYC), summing to 32 s.", "r²SCAN relaxation (5 atoms, 96 k-points, 5 steps): 18 s on 4 vCPUs (AMD EPYC).", "r²SCAN single point with band energies, 2 runs (5 atoms, 96 k-points): 10 s (bands at 23 k-points) and 12 s (bands at 80 k-points) on 4 vCPUs (AMD EPYC).", "r²SCAN+SOC single point with band energies (5 atoms, 75 k-points, bands at 11 k-points): 21 s on 4 vCPUs (AMD EPYC).", "r²SCAN+SOC single point with band energies (5 atoms, 75 k-points, with a search for the band edges over many further k-points): 24 s on 16 vCPUs (AMD EPYC).", "Together these used 13 vCPU-minutes."]}}